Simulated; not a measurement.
{"formula": "K2UO4", "space_group": "I4/mmm", "property": "point defect", "of": {"defect": "Co on U's site"}, "method": {"name": "HSE06 supercell at one k-point, with the atoms held where r²SCAN left them after a search in PBEsol, and corrected for its size", "program": "VASP 6.6.1, with our DFT code for the band gap and the permittivities, and pydefect 0.10.1 for the correction", "known_error": "Twelve levels of V to Ni in five semiconductors, none an oxide or halide, lay 0.2 eV too near the valence band on average and up to 0.75."}, "notes": ["Charges from +3 to −3 were calculated, in a supercell of 49 atoms whose images lie 9.5 Å apart. There, at one mean-value k-point, away from Γ, VASP relaxed 39 defect structures with PBEsol, and then, with r²SCAN, the best at each charge that the defect held. A relaxation stops, often at its first step in the second functional, once it is predicted to gain under 4 meV more in the first or 8 meV in the second, and that gain is counted. One that runs out of steps may have up to 50 meV left. The size correction (after Kumagai and Oba) uses a static permittivity of 6.1 to 14.8 by axis.", "Where Co has a partly filled d or f shell, its levels are less sure, since its structures and spins come from semilocal functionals, and a hybrid too can misplace such a shell. Much of the conduction-band bottom lies on U, whose 5f levels r²SCAN misplaces, so the defect's levels are less sure than usual.", "Only the nearest neighbours are listed, so longer bonds may be left out.", "The remaining notes are on the crystal's structure and ground state.", "Where empty 5f levels set the gap, that in r²SCAN can be far narrower than a hybrid functional's, and we haven't tested it against measurement.", "With spin–orbit coupling a gap in r²SCAN is usually too narrow, so it needn't be nearer the real one than the gap without."], "caution": "Some of these results are doubtful; see the notes after them.", "values": {"host_band_gap_eV": 3.92, "stable_charges": [2, 1, -2, -3], "transition_levels": [{"charges": "+2/+1", "above_valence_band_eV": 0.34, "below_conduction_band_eV": 3.58}, {"charges": "+1/-2", "above_valence_band_eV": 1.38, "below_conduction_band_eV": 2.54}, {"charges": "-2/-3", "above_valence_band_eV": 2.27, "below_conduction_band_eV": 1.64}]}, "structure": {"cell": {"a": 4.34, "c": 13.2}, "sites": [["K", "4e", 0, 0, 0.3491], ["U", "2a", 0, 0, 0], ["O", "4c", 0, 0.5, 0], ["O", "4e", 0, 0, 0.146]], "relaxed_in": "r²SCAN", "starting_structure": "a measured one from the Crystallography Open Database"}, "ground_state": {"method": "r²SCAN", "program": "our DFT code", "energy_above_hull_meV_per_atom": 0, "magnetic_order": "none"}, "notes_on_the_results": {"notes": ["VASP then ran HSE06 on six of the defect's structures and on the perfect cell, with the atoms held. Those are the states that were stable in r²SCAN or might become so, with any other spin that lay lowest in PBEsol but that neither of the two could hold, and the hybrid hasn't tested any other charge. The valence-band top is the perfect cell's highest level, moved by r²SCAN's step from its k-point to the true top, and the gap of 3.9 eV is HSE06's by our DFT code. These values leave out spin–orbit coupling, which narrows the ground state's gap by 0.57 eV.", "As the Fermi level rises through the gap, the defect's charge goes from +2 to +1, then −2, then −3. (+2/+1) lies 0.34 eV above the valence-band top and 3.58 eV below the conduction-band bottom. (+1/−2) lies 1.38 eV above the valence-band top and 2.54 eV below the conduction-band bottom. It takes more than one electron at once (negative U), and there the charge 0 lies 0.56 eV higher and −1 lies 0.44 eV higher. (−2/−3) lies 2.27 eV above the valence-band top and 1.64 eV below the conduction-band bottom.", "Counting from the valence-band top, the study from r²SCAN's energies, in the same gap, has (+2/+1) at 0.70 eV; (+1/−1) at 1.26 eV; (−1/−2) at 1.57 eV; (−2/−3) at 2.84 eV.", "At a charge of −3, with four unpaired electrons and 77% of the atoms' spin on one Co, it has 4 O at 1.80 to 2.07 Å, where U had 6 O at 1.93 to 2.17 Å (of which 2 O are now 2.59 to 2.63 Å away), and lies 0.3 Å off the site. At a charge of −2, with three unpaired electrons and 79% of the atoms' spin on one Co, it has 4 O at 1.72 to 2.01 Å, where U had 6 O at 1.93 to 2.17 Å (of which 2 O are now 2.41 to 2.53 Å away). At a charge of +1, with four unpaired electrons and 58% of the atoms' spin on one Co, it has 6 O at 1.68 to 2.25 Å, where U had 6 O at 1.93 to 2.17 Å, and lies 0.3 Å off the site, and one O atom has moved 0.9 Å off its site, and two O have formed a bond of 1.44 Å. At a charge of +2, with three unpaired electrons and 51% of the atoms' spin on one Co, it has 6 O at 1.67 to 1.96 Å, where U had 6 O at 1.93 to 2.17 Å, and lies 0.3 Å off the site, and one O atom has moved 1.0 Å off its site, and two O have formed a bond of 1.42 Å.", "At a charge of +2, HSE06 leaves a force of 1.8 eV/Å, net of any in the perfect cell, on an atom, so that state might gain up to some tenths of an eV by relaxing.", "In r²SCAN another spin lay about as low at a charge of −1. The hybrid may not have been run with that spin, so such a charge may be more stable than it seems here.", "HSE06 often makes so wide a gap too narrow, by a few tenths of an eV or, in the widest, by over 2 eV, so levels may lie further from one edge or both than is given, and one just inside the true gap may be missed."]}, "run_times": {"this_property": ["Our DFT code, r²SCAN single point (7 atoms, 72 k-points): 5 s on 4 vCPUs (AMD EPYC).", "Our DFT code, HSE06 single point (7 atoms, 72 k-points): 16 s on 16 vCPUs (AMD EPYC).", "Our DFT code, r²SCAN single point with band energies (7 atoms, 147 k-points, bands at 4 k-points): 8 s on 4 vCPUs (AMD EPYC).", "Our DFT code, r²SCAN DFPT Γ-point phonons, permittivity and Born charges with their ground state (7 atoms, 147 k-points, 256-point k-mesh for the field's response in a reduced basis, 576-point k-mesh for the sum of the electric susceptibility): 1.9 min on 16 vCPUs (AMD EPYC).", "pydefect, finite-size charge corrections, 46 runs: 2 to 4 s each on 4 vCPUs (AMD EPYC), summing to 1.9 min.", "Its runs, timed or not, include those on the perfect crystal, and the semilocal search for the defect's structures."]}}